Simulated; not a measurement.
{"formula": "Ba3Pt2Au4", "space_group": "C2/m", "property": "orbital make-up of the electronic states", "method": {"name": "r²SCAN, with Löwdin's projections of the states", "program": "our DFT code", "known_error": "In our tests on 61 crystals, our DFT code and VASP agreed within 0.05 eV on a centre and 1 point on a share nine times in ten, but another choice of orbitals often changes a share by 10 to 60% of itself, and typically moves a centre by 0.1 eV, or by 0.3 for an early metal's d and 0.7 for a metal's p."}, "notes": ["Our DFT code projects the states on free atoms' orbitals, made orthogonal by Löwdin's method, and our own script averages over energy, so counts and shares are approximate.", "A shell's centre is the mean energy of the middle 80% of its filled states, over all its element's atoms, and its marks are the means around their 10% and 90% points. Its count includes its share of the bonds, so a formally empty shell has one too.", "Energies are from the Fermi level, and states are counted down to −12 eV, or −17 for Ba 5p. A shell may have gaps between its marks, so its centre is a mean and needn't be a level. Weight in a distant band can pull a mark far out, and the centre too.", "Densities of states are of both spins, and are converged to about 5%, except beside narrow peaks and in dips. Those at the Fermi level are averaged over about 0.1 eV, so beside a steep edge they take in its tail.", "The rest of the states lies in shells that aren't named, such as most elements' outer s, or in no orbital, as between the atoms. Most metals' empty p shells aren't projected on, so their neighbours' counts and shares take in part of that weight.", "The empty d shell of Ba is projected on for the shares, and not for the counts.", "The d shell of Ba is wide enough to take in part of the neighbours' states, so its weight at the Fermi level can be too high.", "These states are calculated without spin–orbit coupling, which would split Au 5d, Ba 5p and Pt 5d."], "structure": {"cell": {"a": 11.842, "b": 4.726, "c": 9.188, "beta": 105.64}, "sites": [["Ba", "2a", 0, 0, 0], ["Ba", "4i", 0.3298, 0, 0.34], ["Pt", "4i", 0.3936, 0, 0.7205], ["Au", "4i", 0.0522, 0, 0.3822], ["Au", "4i", 0.279, 0, 0.938]], "relaxed_in": "r²SCAN", "starting_structure": "a calculated one from the Alexandria database"}, "values": {"filled_shells": {"Ba 5p": {"electrons_per_atom": 6.0, "centre_eV": -13.56, "lower_mark_eV": -13.7, "upper_mark_eV": -13.2}, "Pt 5d": {"electrons_per_atom": 9.4, "centre_eV": -2.26, "lower_mark_eV": -4.6, "upper_mark_eV": -1.3}, "Au 5d": {"electrons_per_atom": 9.8, "centre_eV": -4.34, "lower_mark_eV": -5.3, "upper_mark_eV": -2.7}}, "states_at_the_fermi_level_per_eV_per_atom": 0.32, "mean_states_per_eV_per_atom_in_ranges_from_the_fermi_level": {"−1.5 to 0 eV": 0.36, "−0.3 to 0 eV": 0.29, "0 to 0.3 eV": 0.33, "0 to 1.5 eV": 0.46}, "shares_at_the_fermi_level_percent": {"Ba 5d": 31, "Pt 5d": 20, "Au 5d": 12, "the rest": 37}, "states_at_the_fermi_level_per_eV_per_atom_of_its_element": {"Ba 5d": 0.29, "Pt 5d": 0.28, "Au 5d": 0.086}}, "ground_state": {"method": "r²SCAN", "program": "our DFT code", "energy_above_hull_meV_per_atom": 54, "magnetic_order": "none"}, "notes_on_the_results": {"notes": ["Within 1.5 eV of the Fermi level the density of states, per eV and atom and averaged over about 0.1 eV, is highest (0.76) at +1.05 eV. Within 1.5 eV of the Fermi level it is lowest (0.045) at −1.15 eV."]}, "run_times": {"this_property": ["Our DFT code, r²SCAN single point with density of states, 2 runs (9 atoms, 256 k-points, 1,800-point k-mesh for the density of states): 60 to 72 s each on 16 vCPUs (AMD EPYC).", "Of these, the runs added for the analysis of the shells (methods run: r²SCAN) used 19 vCPU-minutes.", "Of these, the runs added for the analysis of the Fermi level (methods run: r²SCAN) used 16 vCPU-minutes.", "A calculation may also rest on runs that weren't added for it."]}}